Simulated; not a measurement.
{"formula": "Ca3Y4Te8", "space_group": "C2/m", "property": "electric field gradients and quadrupole couplings", "method": {"name": "r²SCAN+rVV10", "program": "dft", "known_error": "In our tests on 74 crystals, 83 quadrupole couplings of various elements lay typically 10% from the measured ones, and within 25% four times in five, though small ones can be far off."}, "notes": ["The gradients are for atoms at rest. Vzz is the tensor's principal value of largest size. A coupling is the size of eQVzz/h, for the isotope's tabulated quadrupole moment Q (Stone, IAEA, INDC(NDS)-0833, 2021). A site's number counts its element's sites in the structure's order.", "Spin–orbit coupling is left out, which can move the gradients at and beside Te. In our tests it moved some heavy elements' by next to nothing, and Bi's in Bi₂Se₃ by over half."], "caution": "Some of these results are doubtful; see the notes after them.", "values": {"sites": {"Ca1": {"Vzz_1e21_V_per_m2": -0.38, "asymmetry": 0.66, "Vzz_axis": "towards a neighbouring Te", "isotope": "43Ca", "quadrupole_coupling_size_MHz": 0.375, "highest_NQR_line_MHz": 0.077}, "Ca2": {"Vzz_1e21_V_per_m2": 0.47, "asymmetry": 0.78, "Vzz_axis": "along a (towards a neighbouring Te)", "isotope": "43Ca", "quadrupole_coupling_size_MHz": 0.461, "highest_NQR_line_MHz": 0.092}, "Y1": {"Vzz_1e21_V_per_m2": -1.32, "asymmetry": 0.72}, "Y2": {"Vzz_1e21_V_per_m2": 1.18, "asymmetry": 0.87}, "Y3": {"Vzz_1e21_V_per_m2": 1.05, "asymmetry": 0.91}, "Te1": {"Vzz_1e21_V_per_m2": -5.45, "asymmetry": 0.93}, "Te2": {"Vzz_1e21_V_per_m2": 6.27, "asymmetry": 0.0}, "Te3": {"Vzz_1e21_V_per_m2": -4.34, "asymmetry": 0.92}, "Te4": {"Vzz_1e21_V_per_m2": 3.72, "asymmetry": 0.17}}}, "structure": {"cell": {"a": 12.371, "b": 12.39, "c": 8.723, "beta": 134.62}, "sites": [["Ca", "2a", 0, 0, 0], ["Ca", "4e", 0.25, 0.25, 0], ["Y", "2b", 0, 0.5, 0], ["Y", "2d", 0, 0.5, 0.5], ["Y", "4f", 0.25, 0.25, 0.5], ["Te", "4g", 0, 0.2513, 0], ["Te", "4h", 0, 0.2487, 0.5], ["Te", "4i", 0.2489, 0, 0.5037], ["Te", "4i", 0.2533, 0, 0.0016]], "relaxed_in": "r²SCAN+rVV10", "starting_structure": "a calculated one from the Alexandria database"}, "ground_state": {"method": "r²SCAN+rVV10", "program": "dft", "energy_above_hull_meV_per_atom": 22, "magnetic_order": "none"}, "notes_on_the_results": {"notes": ["At Y1, Y2, Y3, Te1, Te2, Te3 and Te4, a coarser mesh of k-points may change the gradient by up to a quarter, or by 0.04 × 10²¹ V/m² where it is small.", "Where the asymmetry is near 1, Vzz's sign and axis say little."]}, "run_times": {"this_property": ["r²SCAN+rVV10 single point with electric field gradients, 2 runs (15 atoms): 23 s (192 k-points) and 37 s (432 k-points) on 16 vCPUs (AMD EPYC)."]}}